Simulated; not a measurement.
{"material": "Fd-3m LaMg₂(100) on Pm-3m ScAl₃(100)", "family": "joints between two conductors", "design": {"substrate": "ScAl3", "film": "LaMg2", "fit": 1}, "method": "One abrupt interface between two stoichiometric slabs in vacuum, at 0 K, with the film strained to the substrate. Indices are on the axes of each space group's standard setting. Each crystal was relaxed beforehand in r²SCAN+rVV10 in VASP. The learned potential PET-MAD ranked its faces and endings, and with D3 chose the arrangement, and but for magnetic metals and some other magnets set the film's thinning and inner displacements and each slab's far face, which DFT holds as they are. r²SCAN+rVV10 in our DFT code (PAW, 480 eV, dipole correction) relaxed up to 6 Å on each side of the interface, and the same atoms of each slab alone, for up to three pairs of endings. The values are those of the pair with the highest work of separation less the cost of its two cuts, which is the potential's less what the bare slabs gain in DFT.", "check_against_measurements": {"summary": "The works were compared with published values for 30 pairs. The 6 pairs of solid elements, whose values rest on estimated surface energies, were 0.27 J/m² off (root mean square), but the 24 of a metal on a carbide, nitride or boride, mostly measured as liquid drops and then raised by 28% (the median by which the solid metals' calculated surface energies exceed their liquids' measured surface tensions), were 1.3 J/m² too high on average, and their differences hardly beat predicting none (1.15 against 1.26 J/m²). The work functions of 41 faces, nearly all of elements, were 0.31 eV off, and 0.11 eV too low on average. Works between other compounds, and the distance, are unchecked. About a fifth of the library was added after this comparison: most of its magnets, ordered alloys and semimetals, every crystal of over 24 atoms, and those with Pr, Nd or a noble gas.", "properties": {"work of separation": {"bar": "missed, with an error in a change of 1.18 J/m², against a bar of 0.45 and 1.44 for predicting no change", "least_change_taken_as_resolved": "1.45 J/m²"}, "contact potential": {"bar": "missed, with an error in a change of 0.41 eV, against a bar of 0.30 and 0.82 for predicting no change", "least_change_taken_as_resolved": "0.45 eV"}}}, "warnings": ["Nothing tests how far the two crystals would react in time, or whether this interface could be grown. Other faces, endings or oxygen contents can give very different values."], "caution": "Some of these results are doubtful; see the notes after them.", "substrate": {"formula": "ScAl3", "space_group": "Pm-3m", "lattice_lengths_A": [4.079, 4.079, 4.079], "face": "(100)", "cells_in_the_ending": 1, "outer_planes_before_relaxing": "Al₂, ScAl at 2.0 Å", "on_the_relaxed_bare_face": "each element's outermost atom lies at a depth of 0.0 Å for Al and 2.1 Å for Sc", "bare_work_function_eV": 4.43}, "film": {"formula": "LaMg2", "space_group": "Fd-3m", "lattice_lengths_A": [8.759, 8.759, 8.759], "face": "(100)", "cells_in_the_ending": 1, "outer_planes_before_relaxing": "La, Mg₂ at 1.1 Å, La at 2.2 Å", "on_the_relaxed_bare_face": "each element's outermost atom lies at a depth of 0.0 Å for La and 0.8 Å for Mg", "note": "The lattice lengths are the unstrained crystal's, and the bare levels the strained film's.", "bare_work_function_eV": 2.89}, "fit": "4 cells of LaMg₂(100) on 9 of ScAl₃(100), with [01-1] along [010], in 149.8 Å² and 180 atoms; the film is strained by −1.2% and −1.2% in the plane and +0.9% along its normal", "values": {"work_of_separation_J_per_m2": 2.03, "shortest_distance_across_A": 2.83, "contact_potential_eV": -1.54}, "standard_errors": {}, "definitions": {"work_of_separation_J_per_m2": "The energy to part the interface into two relaxed slabs, with the film still strained.", "shortest_distance_across_A": "The shortest distance between an atom of the substrate and one of the film.", "contact_potential_eV": "The film's work function less the substrate's, on the bare faces that join."}, "search": ["the learned potential PET-MAD, with D3's dispersion, relaxed 48 placings of 6 pairs of endings, and has a work of separation of 2.25 J/m² for this one", "ScAl₃ ends, before relaxing and in one cell of its face, in Al₂, ScAl at 2.0 Å", "LaMg₂ ends, before relaxing and in one cell of its face, in La, Mg₂ at 1.1 Å, La at 2.2 Å"], "other_endings": ["in the same DFT with LaMg₂ ending in Mg₂, La at 1.1 Å, Mg₂ at 2.2 Å, which ranks 0.17 J/m² behind: contact potential −0.87 eV and work of separation 1.88 J/m², with a bare work function of 3.56 eV for LaMg₂ and Mg–Al nearest across (its joined cell's furthest atom, of La, moved 0.95 Å)", "in the same DFT with LaMg₂ ending in Mg, La at 1.1 Å, Mg₂ at 2.2 Å (the cut goes through a plane of Mg₂, and leaves it partly filled, with Mg), which ranks 0.18 J/m² behind: contact potential −1.09 eV and work of separation 1.93 J/m², with a bare work function of 3.34 eV for LaMg₂ and Mg–Al nearest across (its joined cell's furthest atom, of Mg, moved 2.45 Å; less sure, for a rearranged joined cell and a rearranged bare slab)"], "bonding": "shortest distance across 2.83 Å (Mg–Al, the film's atom first); contacts within 1.17 times their covalent radii and 0.7 Å of both atoms' shortest: Mg–Al 13.4 per nm² at 2.83–3.03 Å, La–Al 14.7 per nm² at 3.02–3.68 Å", "structure": {"cell_A": [[12.238, 0.0, 0.0], [0.0, 12.238, 0.0], [0.0, 0.0, 38.4]], "symbols": "Sc Al Al Al Sc Al Al Al Sc Al Al Al Sc Al Al Al Sc Al Al Al Sc Al Al Al Sc Al Al Al Sc Al Al Al Sc Al Al Al Sc Al Al Al Sc Al Al Al Sc Al Al Al Sc Al Al Al Sc Al Al Al Sc Al Al Al Sc Al Al Al Sc Al Al Al Sc Al Al Al Sc Al Al Al Sc Al Al Al Sc Al Al Al Sc Al Al Al Sc Al Al Al Sc Al Al Al Sc Al Al Al Sc Al Al Al Sc Al Al Al Mg Mg La Mg Mg La Mg Mg La Mg Mg La Mg Mg La Mg Mg La Mg Mg La Mg Mg La Mg Mg La Mg Mg La Mg Mg La Mg Mg La Mg Mg La Mg Mg La Mg Mg La Mg Mg La Mg Mg La Mg Mg La Mg Mg La Mg Mg La Mg Mg La Mg Mg La Mg Mg La Mg Mg La", "substrate_atoms": 108, "positions_from_the_learned_potential_A": [[12.24, 0.0, 7.32], [2.04, 2.04, 7.29], [0.0, 2.04, 9.32], [2.04, 0.01, 9.32], [12.24, 0.0, 11.4], [2.04, 2.04, 11.39], [12.24, 2.04, 13.42], [2.04, 12.23, 13.43], [0.02, 0.01, 15.42], [2.04, 2.04, 15.58], [0.1, 2.07, 17.66], [2.0, 0.04, 17.66], [12.24, 4.08, 7.32], [2.04, 6.12, 7.29], [0.0, 6.12, 9.32], [2.04, 4.09, 9.32], [12.24, 4.08, 11.4], [2.04, 6.12, 11.39], [0.0, 6.13, 13.43], [2.04, 4.09, 13.43], [0.01, 4.06, 15.41], [2.05, 6.11, 15.51], [12.23, 6.04, 17.4], [2.08, 4.03, 17.65], [12.24, 8.16, 7.32], [2.04, 10.2, 7.29], [0.0, 10.2, 9.32], [2.04, 8.17, 9.32], [12.24, 8.16, 11.4], [2.04, 10.2, 11.39], [12.23, 10.19, 13.44], [2.04, 8.16, 13.44], [12.22, 8.16, 15.48], [2.03, 10.21, 15.51], [12.23, 10.24, 17.58], [2.04, 8.16, 17.51], [4.08, 0.0, 7.32], [6.12, 2.04, 7.29], [4.08, 2.04, 9.32], [6.12, 0.01, 9.32], [4.08, 0.0, 11.4], [6.12, 2.04, 11.39], [4.08, 2.04, 13.42], [6.12, 12.23, 13.42], [4.07, 0.01, 15.41], [6.12, 2.03, 15.55], [3.98, 1.99, 17.66], [6.11, 0.05, 17.56], [4.08, 4.08, 7.32], [6.12, 6.12, 7.29], [4.08, 6.12, 9.32], [6.12, 4.09, 9.32], [4.08, 4.08, 11.4], [6.12, 6.12, 11.39], [4.08, 6.13, 13.44], [6.12, 4.08, 13.42], [4.06, 4.06, 15.42], [6.13, 6.12, 15.55], [4.09, 6.08, 17.57], [6.12, 4.1, 17.4], [4.08, 8.16, 7.32], [6.12, 10.2, 7.29], [4.08, 10.2, 9.32], [6.12, 8.17, 9.32], [4.08, 8.16, 11.4], [6.12, 10.2, 11.39], [4.07, 10.19, 13.43], [6.12, 8.17, 13.44], [4.1, 8.16, 15.48], [6.13, 10.21, 15.52], [4.08, 10.27, 17.4], [6.21, 8.13, 17.61], [8.16, 0.0, 7.32], [10.2, 2.04, 7.29], [8.16, 2.04, 9.32], [10.2, 0.01, 9.32], [8.16, 0.0, 11.4], [10.2, 2.04, 11.39], [8.16, 2.04, 13.42], [10.2, 12.24, 13.42], [8.14, 12.23, 15.4], [10.21, 2.05, 15.55], [8.16, 2.04, 17.53], [10.2, 12.24, 17.42], [8.16, 4.08, 7.32], [10.2, 6.12, 7.29], [8.16, 6.12, 9.32], [10.2, 4.09, 9.32], [8.16, 4.08, 11.4], [10.2, 6.12, 11.39], [8.15, 6.13, 13.43], [10.2, 4.09, 13.42], [8.18, 4.09, 15.41], [10.19, 6.11, 15.52], [8.2, 6.08, 17.63], [10.22, 4.03, 17.56], [8.16, 8.16, 7.32], [10.2, 10.2, 7.29], [8.16, 10.2, 9.32], [10.2, 8.17, 9.32], [8.16, 8.16, 11.4], [10.2, 10.2, 11.39], [8.17, 10.19, 13.43], [10.2, 8.15, 13.44], [8.16, 8.16, 15.47], [10.19, 10.21, 15.55], [8.13, 10.24, 17.64], [10.11, 8.2, 17.6], [5.1, 3.56, 31.1], [5.1, 6.63, 31.11], [8.17, 8.15, 30.07], [6.65, 5.1, 29.03], [9.67, 5.09, 29.02], [5.1, 8.15, 28.03], [8.16, 6.63, 26.85], [8.16, 3.56, 26.85], [5.1, 5.1, 25.78], [9.69, 8.15, 24.67], [6.63, 8.15, 24.67], [8.01, 5.03, 23.34], [4.87, 3.7, 22.58], [5.09, 6.65, 22.46], [8.16, 8.18, 20.27], [6.14, 5.72, 19.76], [9.2, 4.91, 20.13], [4.08, 8.47, 19.81], [11.22, 3.56, 31.1], [11.22, 6.63, 31.11], [2.05, 8.15, 30.07], [0.53, 5.1, 29.03], [3.55, 5.09, 29.02], [11.22, 8.15, 28.03], [2.05, 6.63, 26.85], [2.04, 3.56, 26.85], [11.22, 5.1, 25.78], [3.57, 8.15, 24.67], [0.51, 8.15, 24.67], [1.88, 5.19, 23.34], [11.22, 3.56, 22.47], [10.99, 6.53, 22.52], [2.03, 8.07, 21.89], [0.03, 4.44, 19.71], [3.02, 5.29, 20.13], [12.22, 7.84, 19.8], [5.1, 9.68, 31.1], [5.1, 0.51, 31.11], [8.17, 2.03, 30.07], [6.65, 11.21, 29.03], [9.67, 11.21, 29.02], [5.1, 2.04, 28.03], [8.16, 0.51, 26.85], [8.16, 9.68, 26.85], [5.1, 11.22, 25.78], [9.69, 2.04, 24.67], [6.63, 2.04, 24.67], [8.32, 11.26, 23.36], [5.32, 9.79, 22.52], [5.11, 0.52, 22.46], [8.15, 2.1, 21.93], [7.17, 11.48, 20.14], [10.21, 10.62, 19.78], [6.1, 2.42, 19.93], [11.22, 9.68, 31.1], [11.22, 0.51, 31.11], [2.05, 2.03, 30.07], [0.53, 11.21, 29.03], [3.55, 11.21, 29.02], [11.22, 2.04, 28.03], [2.05, 0.51, 26.85], [2.04, 9.68, 26.85], [11.22, 11.22, 25.78], [3.57, 2.04, 24.67], [0.51, 2.04, 24.67], [2.2, 11.16, 23.4], [11.25, 9.66, 22.47], [11.44, 0.37, 22.57], [2.03, 2.03, 20.58], [1.11, 10.96, 20.15], [4.09, 11.9, 19.69], [10.21, 1.7, 19.94]], "relaxed_positions_A": [[12.24, 0.0, 7.32], [2.04, 2.04, 7.29], [0.0, 2.04, 9.32], [2.04, 0.01, 9.32], [12.24, 0.0, 11.4], [2.04, 2.04, 11.39], [12.23, 2.04, 13.44], [2.04, 12.24, 13.45], [0.01, 0.01, 15.46], [2.04, 2.04, 15.62], [0.07, 2.08, 17.66], [2.0, 0.05, 17.68], [12.24, 4.08, 7.32], [2.04, 6.12, 7.29], [0.0, 6.12, 9.32], [2.04, 4.09, 9.32], [12.24, 4.08, 11.4], [2.04, 6.12, 11.39], [0.01, 6.13, 13.44], [2.04, 4.09, 13.45], [0.01, 4.06, 15.43], [2.05, 6.12, 15.53], [12.23, 6.04, 17.43], [2.08, 4.03, 17.68], [12.24, 8.16, 7.32], [2.04, 10.2, 7.29], [0.0, 10.2, 9.32], [2.04, 8.17, 9.32], [12.24, 8.16, 11.4], [2.04, 10.2, 11.39], [12.23, 10.19, 13.45], [2.04, 8.16, 13.45], [12.22, 8.16, 15.5], [2.03, 10.2, 15.53], [12.25, 10.23, 17.59], [2.04, 8.16, 17.53], [4.08, 0.0, 7.32], [6.12, 2.04, 7.29], [4.08, 2.04, 9.32], [6.12, 0.01, 9.32], [4.08, 0.0, 11.4], [6.12, 2.04, 11.39], [4.08, 2.04, 13.44], [6.12, 12.23, 13.44], [4.07, 0.02, 15.44], [6.12, 2.04, 15.55], [4.01, 2.0, 17.66], [6.1, 0.09, 17.6], [4.08, 4.08, 7.32], [6.12, 6.12, 7.29], [4.08, 6.12, 9.32], [6.12, 4.09, 9.32], [4.08, 4.08, 11.4], [6.12, 6.12, 11.39], [4.09, 6.13, 13.45], [6.12, 4.09, 13.44], [4.07, 4.07, 15.46], [6.13, 6.11, 15.58], [4.07, 6.09, 17.6], [6.11, 4.05, 17.47], [4.08, 8.16, 7.32], [6.12, 10.2, 7.29], [4.08, 10.2, 9.32], [6.12, 8.17, 9.32], [4.08, 8.16, 11.4], [6.12, 10.2, 11.39], [4.07, 10.19, 13.44], [6.12, 8.17, 13.45], [4.1, 8.16, 15.5], [6.13, 10.21, 15.55], [4.09, 10.28, 17.43], [6.21, 8.12, 17.62], [8.16, 0.0, 7.32], [10.2, 2.04, 7.29], [8.16, 2.04, 9.32], [10.2, 0.01, 9.32], [8.16, 0.0, 11.4], [10.2, 2.04, 11.39], [8.16, 2.04, 13.44], [10.2, 12.24, 13.44], [8.14, 12.24, 15.44], [10.19, 2.04, 15.55], [8.16, 2.04, 17.63], [10.2, 12.27, 17.47], [8.16, 4.08, 7.32], [10.2, 6.12, 7.29], [8.16, 6.12, 9.32], [10.2, 4.09, 9.32], [8.16, 4.08, 11.4], [10.2, 6.12, 11.39], [8.15, 6.12, 13.45], [10.2, 4.09, 13.44], [8.17, 4.08, 15.44], [10.18, 6.11, 15.55], [8.21, 6.08, 17.64], [10.22, 3.99, 17.6], [8.16, 8.16, 7.32], [10.2, 10.2, 7.29], [8.16, 10.2, 9.32], [10.2, 8.17, 9.32], [8.16, 8.16, 11.4], [10.2, 10.2, 11.39], [8.17, 10.2, 13.45], [10.2, 8.16, 13.45], [8.16, 8.16, 15.48], [10.19, 10.21, 15.58], [8.11, 10.24, 17.64], [10.11, 8.2, 17.63], [5.1, 3.55, 31.33], [5.1, 6.63, 31.33], [8.17, 8.15, 30.3], [6.65, 5.09, 29.25], [9.67, 5.09, 29.25], [5.1, 8.15, 28.26], [8.16, 6.62, 27.07], [8.16, 3.56, 27.08], [5.1, 5.09, 26.0], [9.69, 8.15, 24.9], [6.63, 8.15, 24.89], [8.09, 5.12, 23.52], [4.93, 3.66, 22.78], [5.11, 6.65, 22.58], [8.16, 8.16, 20.4], [6.11, 5.74, 19.8], [9.2, 4.89, 20.18], [4.08, 8.46, 19.85], [11.22, 3.55, 31.33], [11.22, 6.63, 31.33], [2.05, 8.15, 30.3], [0.53, 5.09, 29.25], [3.55, 5.09, 29.25], [11.22, 8.15, 28.26], [2.04, 6.62, 27.07], [2.04, 3.56, 27.08], [11.22, 5.09, 26.0], [3.57, 8.15, 24.9], [0.51, 8.15, 24.89], [1.96, 5.05, 23.64], [11.23, 3.56, 22.63], [11.07, 6.57, 22.67], [2.04, 8.18, 22.01], [0.01, 4.41, 19.75], [3.01, 5.3, 20.22], [12.24, 7.86, 19.85], [5.1, 9.67, 31.33], [5.1, 0.51, 31.33], [8.17, 2.03, 30.3], [6.65, 11.21, 29.25], [9.67, 11.21, 29.25], [5.1, 2.03, 28.26], [8.16, 0.5, 27.07], [8.16, 9.68, 27.08], [5.1, 11.21, 26.0], [9.69, 2.03, 24.9], [6.63, 2.03, 24.89], [8.23, 11.18, 23.52], [5.26, 9.74, 22.67], [5.09, 0.51, 22.63], [8.16, 2.04, 22.04], [7.13, 11.43, 20.18], [10.21, 10.59, 19.8], [6.05, 2.4, 20.06], [11.22, 9.67, 31.33], [11.22, 0.51, 31.33], [2.05, 2.03, 30.3], [0.53, 11.21, 29.25], [3.55, 11.21, 29.25], [11.22, 2.03, 28.26], [2.04, 0.5, 27.07], [2.04, 9.68, 27.08], [11.22, 11.21, 26.0], [3.57, 2.03, 24.9], [0.51, 2.03, 24.89], [2.13, 11.23, 23.61], [11.21, 9.66, 22.58], [11.38, 0.41, 22.78], [2.04, 2.04, 20.77], [1.08, 11.01, 20.21], [4.07, 11.91, 19.75], [10.27, 1.68, 20.06]], "largest_force_eV_per_A": 0.069}, "notes_on_the_results": {"warnings": ["The joined cell has rearranged, moving an atom of La in LaMg₂ by 1.2 Å, and another search could end elsewhere."]}, "run_times": ["structure search with the learned potential PET-MAD and D3 (180 atoms): 419 s on 16 vCPUs (AMD EPYC).", "r²SCAN+rVV10 relaxation of a slab in our DFT code, 7 runs (72 to 180 atoms): 109 to 1,467 s each on 16 vCPUs (AMD EPYC, Intel Xeon).", "r²SCAN+rVV10 single point of a slab in our DFT code, 7 runs (72 to 180 atoms): 82 to 516 s each on 16 vCPUs (AMD EPYC)."]}